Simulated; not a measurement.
{"formula": "TlS", "space_group": "I4/mcm", "property": "relaxed structure and ground state", "method": {"name": "optB86b-vdW", "program": "VASP 6.6.1", "in_general": "The crystal is relaxed with density functional theory in VASP, a plane-wave PAW code, using optB86b-vdW, a nonlocal van der Waals functional, with spin. DFT starts from a learned potential's guess (PET-MAD or PET-OMat) where that lies near the starting structure, and from the starting structure too where the guess goes far. A few collinear magnetic orders are tried wherever a moment survives, and the relaxation keeps the starting symmetry unless such an order lowers it. All this is at 0 K, for perfectly ordered crystals, without zero-point energy, spin–orbit coupling or a Hubbard U. VASP gives the energies, forces and stresses, and our own optimiser moves the atoms and the cell, with the stress corrected for the finite cutoff.", "caveats": ["Spin–orbit coupling, which is left out, may narrow or close this gap. In our tests on 202 insulators with thallium, pooled over methods from PBE and r²SCAN to hybrids and G₀W₀, it took 0.15 eV off the gap in the median, and up to 1.0."]}, "values": {"volume_Å3_per_atom": 26.05, "density_g_per_cm3": 7.54, "formation_energy_eV_per_atom": -0.251, "band_gap_eV": 0.29, "least_direct_gap_eV": 0.88, "magnetic_order": "none"}, "structure": {"cell": {"a": 7.774, "c": 6.896}, "sites": [["Tl", "4a", 0, 0, 0.25], ["Tl", "4b", 0, 0.5, 0.25], ["S", "8h", 0.1764, 0.6764, 0]], "relaxed_in": "optB86b-vdW", "starting_structure": "a measured one from the Crystallography Open Database", "before_relaxation": {"space_group": "I4/mcm", "cell": {"a": 7.786, "c": 6.8}, "sites": [["Tl", "4a", 0, 0, 0.25], ["Tl", "4b", 0, 0.5, 0.25], ["S", "8h", 0.179, 0.679, 0]]}}, "measured": ["Measured at an unlisted temperature: a = 7.786 Å and c = 6.800 Å (Hahn and Klingler, Zeitschrift für anorganische und allgemeine Chemie 260, 110, 1949; COD 1538054). The relaxed volume is 1.1% larger. In the measured cell, the relaxed fractional coordinates put every atom within 0.03 Å of its measured place."], "notes_on_the_results": {"notes": ["Relaxed TlS: space group I4/mcm, 8 atoms in the primitive cell, 26.05 Å³ per atom, 7.54 g/cm³", "Neighbours: Tl1 has 8 S at 3.34 Å and 2 Tl at 3.45 Å. Tl2 has 4 S at 2.60 Å [TlS₄ tetrahedron, angles 97 to 116°]. S has 6 Tl (2 at 2.60 and 4 at 3.34 Å, the nearest two 83° apart).", "Formation energy: −0.251 eV per atom, from hcp Tl (space group P6_3/mmc) and orthorhombic S₈ (space group Fddd).", "Magnetism: no moments survive from a start with parallel spins.", "Band gap (optB86b-vdW): 0.29 eV, indirect, from the zone-boundary point k = (1, 0, 0) to a point near k = (0.5, 0.5, 0.26). The least direct gap is 0.88 eV, at a point near k = (0, 0, 0.86). Spin–orbit coupling, which is left out, may narrow or close this gap. In our tests on 202 insulators with thallium, pooled over methods from PBE and r²SCAN to hybrids and G₀W₀, it took 0.15 eV off the gap in the median, and up to 1.0. Here k is in the reciprocal axes of the conventional cell."]}, "run_times": {"this_calculation": ["VASP, optB86b-vdW single point (8 atoms, 3×3×3 k-mesh, spin-polarised, light settings): 27 s on 16 vCPUs (AMD EPYC).", "The learned potential PET-OMat, finite-difference Hessian to precondition DFT's relaxation, 2 runs (8 atoms): 10 to 11 s each on 4 vCPUs (AMD EPYC).", "VASP, optB86b-vdW relaxation, 2 runs (8 atoms): 91 s (3×3×3 k-mesh, 4 steps) and 2.1 min (5×5×5 k-mesh, 3 steps) on 16 vCPUs.", "VASP, optB86b-vdW single point with band energies (8 atoms, 5×5×5 k-mesh, bands at 104 k-points): 2.2 min on 16 vCPUs (AMD EPYC).", "Together these used 1.7 vCPU-hours."]}}